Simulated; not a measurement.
{"formula": "AgAsS2", "space_group": "R-3", "property": "infrared spectrum", "method": {"name": "r²SCAN, from the harmonic vibrations at Γ and the Born charges", "program": "dft", "known_error": "In our tests of r²SCAN on 200 measured infrared and Raman lines of 41 crystals, half of the frequencies were within 1.6% and nine in ten within 7%, soft ones worst, but no intensity was compared with a measurement."}, "notes": ["By symmetry, the optical modes are 12Ag + 12Eg, seen in Raman spectra alone; and 11Au + 11Eu, seen in infrared spectra alone.", "Only a few kinds of bond are examined in naming a mode's motion, so it may also stretch others.", "The lines are at their harmonic, transverse frequencies. Stability away from Γ wasn't calculated. Intensities are areas, averaged over directions and for a mole of the formula as it's written. A relative one has the largest as 100, and is null where symmetry forbids the line. Brackets give the direction of the field that is absorbed. Only the main shares of the kinetic energy are given.", "The remaining notes are on the crystal's structure and ground state.", "r²SCAN puts Cu's and Ag's filled d levels too high, so such a compound's gap is typically 0.6 to 1.1 eV too narrow, and can close."], "structure": {"cell": {"a": 13.924, "c": 9.473}, "sites": [["Ag", "18f", -0.0013, 0.4144, 0.1805], ["As", "18f", 0.0443, 0.8801, 0.7995], ["S", "18f", 0.0244, 0.5839, 0.329], ["S", "18f", 0.0424, 0.8811, 0.3161]], "relaxed_in": "r²SCAN", "starting_structure": "a measured one from the Crystallography Open Database"}, "values": {"infrared_active_lines": 22, "strongest_line_cm-1": 303, "its_intensity_km_per_mol": 309, "total_intensity_km_per_mol": 736, "highest_polar_longitudinal_frequency_cm-1": 388, "lines": [{"frequency_cm-1": 33, "symmetry": "Ag", "relative_intensity": null, "raman_active": true, "kinetic_energy": "Ag 75%"}, {"frequency_cm-1": 41, "symmetry": "Eg", "relative_intensity": null, "raman_active": true, "kinetic_energy": "Ag 67%, As 18%"}, {"frequency_cm-1": 45, "symmetry": "Ag", "relative_intensity": null, "raman_active": true, "kinetic_energy": "Ag 78%"}, {"frequency_cm-1": 45, "symmetry": "Eu (⊥ c)", "relative_intensity": 0, "raman_active": false, "kinetic_energy": "Ag 90%"}, {"frequency_cm-1": 47, "symmetry": "Eg", "relative_intensity": null, "raman_active": true, "kinetic_energy": "Ag 85%"}, {"frequency_cm-1": 48, "symmetry": "Ag", "relative_intensity": null, "raman_active": true, "kinetic_energy": "Ag 77%"}, {"frequency_cm-1": 49, "symmetry": "Au (∥ c)", "relative_intensity": 0, "raman_active": false, "kinetic_energy": "Ag 90%"}, {"frequency_cm-1": 60, "symmetry": "Eu (⊥ c)", "relative_intensity": 0, "raman_active": false, "kinetic_energy": "Ag 81%"}, {"frequency_cm-1": 62, "symmetry": "Eg", "relative_intensity": null, "raman_active": true, "kinetic_energy": "Ag 73%, As 18%"}, {"frequency_cm-1": 65, "symmetry": "Au (∥ c)", "relative_intensity": 2, "raman_active": false, "kinetic_energy": "Ag 78%"}, {"frequency_cm-1": 73, "symmetry": "Eu (⊥ c)", "relative_intensity": 6, "raman_active": false, "kinetic_energy": "Ag 53%, As 30%, S 17%"}, {"frequency_cm-1": 83, "symmetry": "Ag", "relative_intensity": null, "raman_active": true, "kinetic_energy": "Ag 45%, As 38%, S 17%"}, {"frequency_cm-1": 84, "symmetry": "Eg", "relative_intensity": null, "raman_active": true, "kinetic_energy": "As 43%, Ag 29%, S 28%"}, {"frequency_cm-1": 87, "symmetry": "Au (∥ c)", "relative_intensity": 0, "raman_active": false, "kinetic_energy": "As 52%, Ag 25%, S 23%"}, {"frequency_cm-1": 93, "symmetry": "Au (∥ c)", "relative_intensity": 0, "raman_active": false, "kinetic_energy": "As 42%, Ag 39%, S 19%"}, {"frequency_cm-1": 93, "symmetry": "Eu (⊥ c)", "relative_intensity": 0, "raman_active": false, "kinetic_energy": "As 63%, S 30%", "motion": "bends As₃S₆ groups"}, {"frequency_cm-1": 98, "symmetry": "Eg", "relative_intensity": null, "raman_active": true, "kinetic_energy": "As 58%, S 28%"}, {"frequency_cm-1": 103, "symmetry": "Ag", "relative_intensity": null, "raman_active": true, "kinetic_energy": "As 71%, S 19%"}, {"frequency_cm-1": 124, "symmetry": "Eu (⊥ c)", "relative_intensity": 0, "raman_active": false, "kinetic_energy": "As 60%, S 32%"}, {"frequency_cm-1": 128, "symmetry": "Eg", "relative_intensity": null, "raman_active": true, "kinetic_energy": "As 62%, S 23%, Ag 15%", "motion": "bends As₃S₆ groups"}, {"frequency_cm-1": 134, "symmetry": "Ag", "relative_intensity": null, "raman_active": true, "kinetic_energy": "As 67%, S 33%", "motion": "bends As₃S₆ groups"}, {"frequency_cm-1": 134, "symmetry": "Au (∥ c)", "relative_intensity": 4, "raman_active": false, "kinetic_energy": "As 59%, S 23%, Ag 19%", "motion": "bends As₃S₆ groups"}, {"frequency_cm-1": 164, "symmetry": "Eg", "relative_intensity": null, "raman_active": true, "kinetic_energy": "S 88%", "motion": "bends As₃S₆ groups"}, {"frequency_cm-1": 167, "symmetry": "Eu (⊥ c)", "relative_intensity": 12, "raman_active": false, "kinetic_energy": "S 86%", "motion": "bends As₃S₆ groups"}, {"frequency_cm-1": 176, "symmetry": "Au (∥ c)", "relative_intensity": 10, "raman_active": false, "kinetic_energy": "S 86%", "motion": "bends As₃S₆ groups"}, {"frequency_cm-1": 184, "symmetry": "Ag", "relative_intensity": null, "raman_active": true, "kinetic_energy": "S 88%", "motion": "bends As₃S₆ groups"}, {"frequency_cm-1": 184, "symmetry": "Eg", "relative_intensity": null, "raman_active": true, "kinetic_energy": "S 88%", "motion": "bends As₃S₆ groups"}, {"frequency_cm-1": 187, "symmetry": "Eu (⊥ c)", "relative_intensity": 12, "raman_active": false, "kinetic_energy": "S 85%", "motion": "bends As₃S₆ groups"}, {"frequency_cm-1": 201, "symmetry": "Eu (⊥ c)", "relative_intensity": 57, "raman_active": false, "kinetic_energy": "S 83%", "motion": "bends As₃S₆ groups"}, {"frequency_cm-1": 204, "symmetry": "Au (∥ c)", "relative_intensity": 1, "raman_active": false, "kinetic_energy": "S 87%", "motion": "bends As₃S₆ groups"}, {"frequency_cm-1": 211, "symmetry": "Eg", "relative_intensity": null, "raman_active": true, "kinetic_energy": "S 89%", "motion": "bends As₃S₆ groups"}, {"frequency_cm-1": 213, "symmetry": "Ag", "relative_intensity": null, "raman_active": true, "kinetic_energy": "S 87%", "motion": "bends As₃S₆ groups"}, {"frequency_cm-1": 236, "symmetry": "Ag", "relative_intensity": null, "raman_active": true, "kinetic_energy": "S 93%", "motion": "bends As₃S₆ groups"}, {"frequency_cm-1": 236, "symmetry": "Au (∥ c)", "relative_intensity": 1, "raman_active": false, "kinetic_energy": "S 91%", "motion": "bends As₃S₆ groups"}, {"frequency_cm-1": 270, "symmetry": "Ag", "relative_intensity": null, "raman_active": true, "kinetic_energy": "S 80%, As 20%", "motion": "stretches As–S antisymmetrically"}, {"frequency_cm-1": 276, "symmetry": "Au (∥ c)", "relative_intensity": 0, "raman_active": false, "kinetic_energy": "S 83%, As 17%", "motion": "stretches As–S antisymmetrically"}, {"frequency_cm-1": 303, "symmetry": "Eu (⊥ c)", "relative_intensity": 100, "raman_active": false, "kinetic_energy": "S 78%, As 21%", "motion": "stretches As–S"}, {"frequency_cm-1": 305, "symmetry": "Eg", "relative_intensity": null, "raman_active": true, "kinetic_energy": "S 76%, As 24%", "motion": "stretches As–S"}, {"frequency_cm-1": 348, "symmetry": "Eu (⊥ c)", "relative_intensity": 7, "raman_active": false, "kinetic_energy": "S 71%, As 29%", "motion": "stretches As–S"}, {"frequency_cm-1": 349, "symmetry": "Eg", "relative_intensity": null, "raman_active": true, "kinetic_energy": "S 73%, As 27%", "motion": "stretches As–S"}, {"frequency_cm-1": 355, "symmetry": "Ag", "relative_intensity": null, "raman_active": true, "kinetic_energy": "S 78%, As 22%", "motion": "stretches As–S symmetrically"}, {"frequency_cm-1": 356, "symmetry": "Au (∥ c)", "relative_intensity": 3, "raman_active": false, "kinetic_energy": "S 76%, As 24%", "motion": "stretches As–S symmetrically"}, {"frequency_cm-1": 374, "symmetry": "Ag", "relative_intensity": null, "raman_active": true, "kinetic_energy": "S 71%, As 29%", "motion": "stretches As–S"}, {"frequency_cm-1": 379, "symmetry": "Au (∥ c)", "relative_intensity": 9, "raman_active": false, "kinetic_energy": "S 71%, As 29%", "motion": "stretches As–S"}, {"frequency_cm-1": 382, "symmetry": "Eg", "relative_intensity": null, "raman_active": true, "kinetic_energy": "S 77%, As 23%", "motion": "stretches As–S"}, {"frequency_cm-1": 386, "symmetry": "Eu (⊥ c)", "relative_intensity": 11, "raman_active": false, "kinetic_energy": "S 76%, As 24%", "motion": "stretches As–S"}]}, "ground_state": {"method": "r²SCAN", "program": "dft", "energy_above_hull_meV_per_atom": 0, "magnetic_order": "none"}, "notes_on_the_results": {"notes": ["The Born charges, as means over directions and each element's atoms, are 1.16 for Ag, 1.95 for As and −1.56 for S. A line's dipole needn't follow from the mean Born charges, since their principal values run from 0.76 to 2.91 for As and from −2.41 to −0.54 for S."]}, "run_times": {"this_property": ["r²SCAN DFPT Γ-point phonons, permittivity and Born charges with their ground state (24 atoms, 28 k-points, further k-points of its own for the field's response): 2.4 min on 16 vCPUs (AMD EPYC)."]}}